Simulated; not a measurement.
{"formula": "KNaLaNbO5", "space_group": "P4/nmm", "property": "point defect", "of": {"defect": "Na vacancy"}, "method": {"name": "DD-RSH-CAM supercell at one k-point, with the atoms held where r²SCAN left them after a search in PBEsol, and corrected for its size", "program": "VASP 6.6.1, with our DFT code for the band gap and the permittivities, and pydefect 0.10.1 for the correction"}, "notes": ["Charges from +3 to −1 were calculated, in a supercell of 72 atoms whose images lie 11.6 Å apart. There, at one mean-value k-point, away from Γ, VASP relaxed 17 defect structures with PBEsol, and then, with r²SCAN, the best at each charge that the defect held. A relaxation stops, often at its first step in the second functional, once it is predicted to gain under 4 meV more in the first or 8 meV in the second, and that gain is counted. One that runs out of steps may have up to 50 meV left. The size correction (after Kumagai and Oba) uses a static permittivity of 13.7 to 13.9 by axis.", "Each charge's spin was chosen at a k-point that splits degenerate levels, and in PBEsol unless another came close there, so a higher one may be the true one. Only the nearest neighbours are listed, so longer bonds may be left out.", "The remaining notes are on the crystal's structure and ground state.", "In a wide-gap oxide of Ti, V, Nb, Ta, Mo or W, the gap in r²SCAN is typically 0 to 15% below the measured edge of absorption, by our tests."], "caution": "Some of these results are doubtful; see the notes after them.", "structure": {"origin_choice": 2, "cell": {"a": 5.796, "c": 8.271}, "sites": [["K", "2a", 0.75, 0.25, 0], ["Na", "2c", 0.25, 0.25, 0.2413], ["La", "2b", 0.75, 0.25, 0.5], ["Nb", "2c", 0.25, 0.25, 0.747], ["O", "2c", 0.25, 0.25, 0.9686], ["O", "8j", 0.0216, 0.0216, 0.6762]], "relaxed_in": "r²SCAN", "starting_structure": "a measured one from the Crystallography Open Database"}, "values": {"host_band_gap_eV": 6.76, "stable_charges": null, "transition_levels": [{"charges": "+3/+2", "above_valence_band_eV": 2.09, "below_conduction_band_eV": 4.67}, {"charges": "+2/-1", "above_valence_band_eV": null, "below_conduction_band_eV": null}]}, "ground_state": {"method": "r²SCAN", "program": "our DFT code", "energy_above_hull_meV_per_atom": 0, "magnetic_order": "none"}, "notes_on_the_results": {"notes": ["VASP then ran DD-RSH-CAM on five of the defect's structures and on the perfect cell, with the atoms held. Those are the states that were stable in r²SCAN or might become so, and the hybrid hasn't tested any other charge. The valence-band top is the perfect cell's highest level, moved by r²SCAN's step from its k-point to the true top, and the gap of 6.8 eV is DD-RSH-CAM's by our DFT code. DD-RSH-CAM's share of exact exchange falls from 100% at short range to 30% at long range, which is the inverse of the crystal's electronic permittivity, and is half way between at 0.4 Å. Where a band edge is made of d levels whose shell isn't full, DD-RSH-CAM's gap can be far too wide: by 1 to 3 eV in the monoxides from MnO to NiO (Liu et al., 2020, J. Phys.: Condens. Matter 32, 015502). In our tests it is 0.7 eV too wide in TiO₂, whose shell is empty, and in LiCoO₂, whose cobalt has no moment, it is 6.5 eV where HSE06 gives 4.2.", "The study in r²SCAN has these doubts. The closed shell at a charge of +1 came out unstable beside a stable open one, from whose structure it wasn't started. So a lower form or spin of it may have been missed, and its energy and levels aren't settled. By this method a hole also traps itself in the perfect crystal, by 0.96 eV, so no more than the rest of its depth binds it to the defect. The hybrid ran only on its structures, so a level beside a charge of +1 isn't settled here either.", "As the Fermi level rises through the gap, the defect's charge seems to go from +3 to +2, then −1. (+3/+2) lies 2.09 eV above the valence-band top and 4.67 eV below the conduction-band bottom. (+2/−1) isn't settled, and came out 2.44 eV above the valence-band top and 4.32 eV below the conduction-band bottom. It takes more than one electron at once (negative U), and there the charge +1 lies 0.33 eV higher and 0 lies 0.18 eV higher.", "Counting from the valence-band top, the study from r²SCAN's energies, in HSE06's gap of 5.1 eV, has (+3/+2) at 0.77 eV; (+2/0) unsettled at 0.93 eV; (0/−1) at 1.30 eV. That puts (+3/+2) 4.30 eV and (0/−1) 3.77 eV below HSE06's conduction-band bottom. That study's energy at a charge of 0 isn't plain r²SCAN's, whose self-interaction tends to spread a carrier. The trapped hole's energy is taken from its orbital, as calculated in the same structure without that carrier. Not all of that study's levels are settled.", "At a charge of −1, its 5 nearest O (at first 2.25 to 2.33 Å away) move about 0.05 Å outwards. At a charge of +2, with one unpaired electron and 97% of the atoms' spin on two O, one O atom nearby moves 1.8 Å, and then has 1 O at 1.36 Å. At a charge of +3, with two unpaired electrons and 96% of the atoms' spin on two O, one O atom nearby moves 1.2 Å towards the site, and then has 1 O at 1.23 Å, while one other O atom moves 1.2 Å towards the site.", "At a charge of +3, DD-RSH-CAM leaves a force of 4.2 eV/Å, net of any in the perfect cell, on an atom, so that state might gain up to some tenths of an eV by relaxing. With self-interaction taken out, the study in r²SCAN traps a hole 1.30 eV from the valence-band top, at a charge of 0. Methods can differ by half an eV or more on such a carrier, even on one structure.", "Much of the conduction-band bottom lies on La, whose 4f levels r²SCAN misplaces, so the defect's levels are less sure than usual.", "In the study in r²SCAN, the last hole at a charge of +3 is bound hardly more deeply, if at all, than one that traps itself in the perfect crystal, which gains 0.96 eV with its self-interaction avoided. So it may belong or pass to the host, and that charge may not be stable."], "on_the_method": {"known_error": "This sort of defect wasn't checked systematically, but donors' levels deeper than 0.1 eV were 0.4 eV from measured ones on average, and anion vacancies' 0.2 eV."}}, "run_times": {"this_property": ["Our DFT code, r²SCAN DFPT permittivity and Born charges with their ground state (18 atoms, 36 k-points, further k-points of its own for the field's response): 12 s on 16 vCPUs (AMD EPYC).", "Our DFT code, RPA@r²SCAN dielectric matrix at one q-point with its ground state (18 atoms, 2 k-points, 1,159 empty bands, 150 eV screening cutoff): 23 s on 16 vCPUs (AMD EPYC).", "Our DFT code, DD-RSH-CAM single point (18 atoms, 32 k-points): 48 s on 16 vCPUs (AMD EPYC).", "Our DFT code, r²SCAN single point (18 atoms, 36 k-points): 7 s on 4 vCPUs (Intel Xeon 6975P-C).", "Our DFT code, HSE06 single point (18 atoms, 32 k-points): 42 s on 16 vCPUs (AMD EPYC).", "Our DFT code, r²SCAN single point with band energies (18 atoms, 64 k-points, bands at 4 k-points): 12 s on 4 vCPUs (AMD EPYC).", "Our DFT code, r²SCAN DFPT Γ-point phonons, permittivity and Born charges with their ground state (18 atoms, 36 k-points, further k-points of its own for the field's response): 37 s on 16 vCPUs (AMD EPYC).", "pydefect, finite-size charge corrections, 28 runs: 2 to 4 s each on 4 vCPUs, summing to 65 s.", "Its runs, timed or not, include those on the perfect crystal, and the semilocal search for the defect's structures."]}}